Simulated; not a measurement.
{"formula": "SiH4Se", "space_group": "Amm2", "property": "effective masses", "method": {"name": "r²SCAN+rVV10 without spin–orbit coupling or phonons, as the bare bands' conductivity masses, averaged over each edge's carriers at 300 K", "program": "The DFT code and BoltzTraP2 26.3.1", "known_error": "In our tests against HSE06 with spin–orbit coupling, r²SCAN's mean masses were 8% off for the electrons of 12 semiconductors and 13% off for the holes of nine, which were mostly too light."}, "notes": ["A carrier's mass is the harmonic mean over directions.", "The distance to the next band is the least at one k-point, among the states within 0.1 eV of the edge.", "Coordinates of k are in the reciprocal axes of the conventional cell.", "The remaining notes are on the crystal's structure and ground state.", "The gap in r²SCAN+rVV10 is typically 20 to 30% too narrow, by our tests."], "structure": {"cell": {"a": 3.48, "b": 6.986, "c": 7.82}, "sites": [["Si", "2a", 0, 0, 0], ["H", "4d", 0, 0.1744, 0.1078], ["H", "4e", 0.5, 0.0535, 0.3678], ["Se", "2b", 0.5, 0, 0.8114]], "relaxed_in": "r²SCAN+rVV10", "starting_structure": "a calculated one from the Alexandria database"}, "values": {"electron_mass_mₑ": 0.34, "electron_masses_by_direction_mₑ": {"along a": 0.12, "along c": 2.3, "along b": 3.0}, "electron_density_of_states_mass_mₑ": 0.83, "effective_density_of_conduction_states_at_300_K_per_cm3": 1.9e+19, "conduction_bottom_at": "zone-boundary point k = (0, 0, 1)", "distance_to_the_next_conduction_band_eV": 1.82, "hole_mass_mₑ": 1.2, "hole_masses_by_direction_mₑ": {"along c": 0.84, "along b": 0.99, "along a": 4.1}, "hole_density_of_states_mass_mₑ": 1.4, "effective_density_of_valence_states_at_300_K_per_cm3": 4.4e+19, "valence_top_at": "zone-boundary point k = (0, 0, 1)", "distance_to_the_next_valence_band_eV": 1.35}, "ground_state": {"method": "r²SCAN+rVV10", "program": "dft", "energy_above_hull_meV_per_atom": 18, "magnetic_order": "none"}, "run_times": {"this_property": ["r²SCAN+rVV10 single point with band energies, 2 runs (6 atoms, 120 k-points): 4 s (bands at 105 k-points) and 6 s (bands at 247 k-points) on 4 vCPUs (AMD EPYC).", "r²SCAN+rVV10 single point with band energies, 3 runs (6 atoms, 120 k-points): from 3 s (bands at 286 k-points) to 3 s (bands at 320 k-points) on 16 vCPUs (AMD EPYC), summing to 9 s.", "BoltzTraP2, band interpolation and Boltzmann transport (6 atoms, 2 bands, 602 irreducible k-points): 7 s on 4 vCPUs (AMD EPYC).", "Together these used 3.5 vCPU-minutes."]}}